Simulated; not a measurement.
{"formula": "La2CuAl3", "space_group": "P6_3/mmc", "property": "relaxed structure and formation energy", "method": {"name": "r²SCAN", "program": "dft", "known_error": "On alloys and other crystals with few anions or none in our tests, it missed measured formation enthalpies by 0.05 eV per atom and volumes by 1.5% on average. Its competing phases and elements may have used any of our builds. Put on one zero, their energies agreed within 0.13 meV per atom in nine of ten, but about one magnetic run in fifty ended in another state."}, "notes": ["A learned potential took the relaxation's first steps, and DFT finished it. No distortion of lower symmetry was looked for, except any that an order of spins or orbitals brings, so the crystal may be unstable against one.", "The hull is built from a list of measured and predicted phases of these elements, in the same method. Most of those were relaxed by a learned potential and then loosely by DFT, which in a few left the potential's cell as it was.", "In our tests the cohesive energies of 22 transition metals missed by 0.4 eV per atom on average, and a compound carries its elements' errors in proportion.", "The states at the Fermi level are averaged over about 0.1 eV.", "The formation energy is relative to double hcp La, fcc Cu and fcc Al.", "Our list of phases has no other structure of this formula, so none was compared."], "structure": {"cell": {"a": 5.801, "c": 8.777}, "sites": [["La", "4f", "1/3", "2/3", 0.0761], ["Cu", "2a", 0, 0, 0], ["Al", "6h", 0.8375, 0.675, 0.25]], "relaxed_in": "r²SCAN", "before_relaxation": {"source": "a calculated one from the Alexandria database", "space_group": "P6_3/mmc", "cell": {"a": 5.808, "c": 8.808}, "sites": [["La", "4f", "1/3", "2/3", 0.0763], ["Cu", "2a", 0, 0, 0], ["Al", "6h", 0.8365, 0.673, 0.25]]}}, "values": {"formation_energy_eV_per_atom": -0.439, "energy_above_hull_meV_per_atom": 37, "cohesive_energy_eV_per_atom": 4.19, "band_gap_eV": 0.0, "states_at_fermi_level_per_eV_per_atom": 0.51, "unenhanced_sommerfeld_coefficient_mJ_per_K2_per_mol_of_atoms": 1.19, "density_g_per_cm3": 5.48, "volume_Å3_per_atom": 21.31, "magnetic_order": "none", "dimensions_of_bonding": 3, "is_polar": false, "nearest_neighbours_Å": {"Cu–Al": 2.73, "La–La": 3.05}, "neighbours": {"La": "4 La (1 at 3.05 and 3 at 3.61 Å), 9 Al (6 at 3.28 and 3 at 3.34 Å) and 3 Cu at 3.41 Å", "Cu": "6 Al at 2.73 Å and 6 La at 3.41 Å [icosahedron]", "Al": "2 Cu at 2.73 Å, 4 Al (2 at 2.83 and 2 at 2.97 Å) and 6 La (4 at 3.28 and 2 at 3.34 Å) [icosahedron]"}, "lowest_mixture_of_other_formulas": [{"formula": "LaAl", "space_group": "Cmcm", "share_of_atoms": 0.429, "formation_energy_eV_per_atom": -0.466, "structure_is_from": "the Materials Project"}, {"formula": "La2Cu5Al5", "space_group": "Pmmm", "share_of_atoms": 0.286, "formation_energy_eV_per_atom": -0.451, "structure_is_from": "Alexandria"}, {"formula": "La3Cu2Al7", "space_group": "R-3m", "share_of_atoms": 0.286, "formation_energy_eV_per_atom": -0.514, "structure_is_by_analogy": true}], "energy_above_that_mixture_meV_per_atom": 37}, "notes_on_the_results": {"notes": ["The relaxed crystal is itself among the listed phases, one from Alexandria.", "No lower state came from starting with parallel or opposed spins."]}, "run_times": {"relaxation_and_ground_state": ["The learned potential PET-MAD, first guess at the structure, which DFT may not use (12 atoms): 12 s on 4 vCPUs (AMD EPYC).", "r²SCAN single point, 9 runs (12 atoms): from 9 s (144 k-points, light settings) to 26 s (144 k-points, spin-polarised, light settings) on 4 vCPUs (AMD EPYC), summing to 2.6 min.", "r²SCAN single point, 2 runs (24 atoms, 72 k-points, spin-polarised, light settings): 18 to 22 s each on 16 vCPUs (AMD EPYC).", "r²SCAN relaxation (12 atoms, 245 k-points, 7 steps): 11 s on 16 vCPUs (AMD EPYC).", "r²SCAN single point with band energies (12 atoms, 245 k-points, bands at 95 k-points): 11 s on 16 vCPUs (AMD EPYC).", "Together these used 28 vCPU-minutes."]}}